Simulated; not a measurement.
{"step": "Co(EtCp)* + O* → Co(cyclo[C(CHCH3)CHCHCHCH])* + OH*", "abbreviations": {"EtCp": "ethylcyclopentadienyl, C7H9"}, "face": "Co(0001)", "about": "Part of a network of reactions for the thermal atomic layer deposition of Co on itself. The slab was cut from the crystal at rev-vdW-DF2's lattice (a = 2.478, c = 4.003 Å), and is 6.0 Å thick, with its lowest 50% of atoms held. It's a magnet in rev-vdW-DF2, with up to 1.7 μB on an atom, and the learned potentials that proposed its structures take no spin. In rev-vdW-DF2's tests of this slab with Cl, CO and an adatom, a finer k-mesh than the energies' moved an energy of adsorption by up to 0.02 eV (1.2%), a wider cell (where the site was the same) by 0.01 eV (0.7%), and more held layers by 0.02 eV (0.9%), where the percentages are of those energies' mean size. r²SCAN+rVV10 makes the clean slab a stronger magnet than rev-vdW-DF2 does (1.80 μB an atom against 1.67), and can stand apart on it: counted from CH₄ and H₂, it puts a C atom 0.67 eV higher, against at most 0.13 on the pure metals without spin.", "method": "Plane-wave PAW DFT in our DFT code. rev-vdW-DF2 made the structures and vibrations, from starts that learned potentials proposed, and r²SCAN+rVV10, optB88-vdW and RPBE are single points on those structures. optB88-vdW is close kin to rev-vdW-DF2, so their agreement shows little, and RPBE has no dispersion, so it binds large fragments too weakly. A star marks what is adsorbed. Each fragment is alone in its cell on a clean face, where a film that grows is crowded and rough. Energies are electronic, with no zero-point energy unless they say so. The slab is Co64, with its lowest 32 atoms held, in a cell of 0.85 nm² by 25 Å, with a dipole correction. Its k-mesh is 2×2 shifted for structures and 3×3 shifted for energies, which are extrapolated from a Gaussian smearing of 0.2 eV. Each energy had a search for lower electronic states. rev-vdW-DF2's also tested for a magnet, and the other methods have spin only where it found one. Wavenumbers are with the slab held still, so by the reduced mass the stretch of a bond to one of its atoms is too low, by up to about half where that atom is much the lighter. Reactants and products are each at their lowest found, and apart, from runs that aren't among those timed here. Atoms count as bonded within 1.22 times the sum of their covalent radii plus 0.1 Å, and hollows of different stacking aren't told apart.", "search": "The learned potential PET-MAD began 18 scans and 40 guesses with the bonds half made, and refined the lowest, which it also tried at 24 other places. Another learned potential climbed from 32 copies of the lowest tops. DFT tried 4 of the lowest paths, and a lower one may exist. Moves between sites and conformers are taken to be faster than the step. One calculator jumped between all these structures, which is the likely cause of any warning on its trajectory's energy.", "known_errors": ["Against 15 barriers of small molecules on Ru, Rh, Ir and NiAl, derived from measurements (three are those of functionals that match molecular beams, one of them RPBE), the mean absolute error was 0.41 eV (46% of the mean size) in rev-vdW-DF2, 0.50 (55%) in r²SCAN+rVV10, 0.35 (39%) in optB88-vdW and 0.16 (18%) in RPBE. On average rev-vdW-DF2 put the 7 from the gas 0.56 eV (77%) too low, the 5 splittings on the surface 0.29 eV (31%) too low and the 3 recombinations 0.28 eV (22%) too high. In rev-vdW-DF2, 29 differences between them of over 0.2 eV (0.87 on average) were 58% off, and 86% had the right sign. So rev-vdW-DF2 missed our pass mark (0.2 eV and 25%, with differences under 50% off and 85% right in sign). RPBE met it. Trends between faces are barely tested. No measured case had a halogen, a precursor or a large ligand, or was on Mo or a silicide.", "In all 26 whole reactions that were checked against tabulated enthalpies (of metal halides, carbonyls and RuO₄), all four methods put the way from the gaseous precursor to the film too far uphill, by a mean 1.6 to 1.9 eV a molecule (47% to 57% of the mean size). Their spread doesn't show this error, and how it's shared among the steps is unknown.", "A random 162 steps were searched again on PET-MAD alone, about three times as hard and from another seed. In rev-vdW-DF2 its top was over 0.1 eV lower (about 14% of a typical barrier) in 24, and that much higher in 11. Only 10 of the lower ones were converged saddles that lead to the products, and those were at most 0.5 eV lower.", "As a test of the program alone, VASP made r²SCAN+rVV10 single points on the same structures for 1099 steps of smaller fragments without spin. Its barriers differed from our DFT code's by a mean 0.004 eV (0.6% of their mean size), and by at most 0.03."], "outcome": "The top is a saddle that was converged on DFT's forces, with a negative curvature along its mode. DFT relaxations from its two sides gave the structures before and after it. Those could stop at 0.05 eV/Å, so either may be a shelf and no true minimum.", "top_above_the_reactants_eV": {"rev-vdW-DF2": 1.06, "r²SCAN+rVV10": 0.78, "optB88-vdW": 1.09, "RPBE": 1.03, "range": "0.31 eV, 31% of their mean size (0.31 eV without RPBE)"}, "reaction_energy_eV": {"rev-vdW-DF2": 0.44, "r²SCAN+rVV10": 0.21, "optB88-vdW": 0.64, "RPBE": 1.18, "range": "0.97 eV, 157% of their mean size (0.43 eV without RPBE)", "signs": "agree"}, "rates": {"about": "By transition-state theory, at kT/h over the highest in free energy of the top and the two sides, with no tunnelling, diffusion or count of equivalent paths. Where two fragments meet, a constant is per site, and is to be multiplied by both coverages. The adsorbate's atoms vibrate harmonically on a rigid slab, with imaginary modes and those under 50 cm⁻¹ raised to that, which understates the entropy of what is loosely bound.", "°C": [200, 300, 400], "forward": {"rev-vdW-DF2_zero_point_change_to_the_top_eV": -0.16, "rev-vdW-DF2_prefactor_over_the_top_at_300_°C_per_s": "4.9e+12", "log10_rate_constant_per_s": {"rev-vdW-DF2": [3.0, 4.8, 6.0], "r²SCAN+rVV10": [6.0, 7.2, 8.1], "optB88-vdW": [2.7, 4.5, 5.8], "RPBE": [1.2, 3.3, 4.9], "range": [4.8, 3.9, 3.2], "range_without_RPBE": [3.3, 2.7, 2.3]}}, "backward": {"rev-vdW-DF2_zero_point_change_to_the_top_eV": -0.04, "rev-vdW-DF2_prefactor_over_the_top_at_300_°C_per_s": "1.3e+13", "log10_rate_constant_per_s": {"rev-vdW-DF2": [6.9, 8.0, 8.7], "r²SCAN+rVV10": [7.4, 8.4, 9.1], "optB88-vdW": [8.7, 9.4, 10.0], "RPBE": [13.0, 13.1, 13.1], "range": [6.1, 5.1, 4.4], "range_without_RPBE": [1.8, 1.4, 1.3]}}}, "in_rev-vdW-DF2": {"apart": {"Co(EtCp)*": "Co to 3 Co", "O*": "O to 3 Co", "Co(cyclo[C(CHCH3)CHCHCHCH])*": "Co to 4 Co; C to 1 Co (×5)", "OH*": "O to 3 Co"}, "along_the_path": {"before": {"eV_against_the_top_on_the_structures_mesh": -1.09, "parting_C6–H7_Å": 1.1, "forming_H7–O18_Å": 2.67, "bonded": "Co to 3 Co; O to 3 Co"}, "top": {"eV_against_the_top_on_the_structures_mesh": 0.0, "parting_C6–H7_Å": 1.51, "forming_H7–O18_Å": 1.11, "bonded": "Co to 3 Co; O to 3 Co"}, "after": {"eV_against_the_top_on_the_structures_mesh": -0.04, "parting_C6–H7_Å": 1.89, "forming_H7–O18_Å": 1.0, "bonded": "Co to 3 Co; O to 3 Co"}}, "at_the_top": {"bonds_to_the_slab_Å": {"Co1–Co(s)": [2.27, 2.3, 2.32], "O18–Co(s)": [1.94, 1.95, 1.95]}, "own_bonds_Å": {"C2–C6": 1.51, "Co1–C9": 2.28, "C6–C9": 1.41, "Co1–C10": 2.14, "C9–C10": 1.45, "Co1–C12": 2.08, "C10–C12": 1.42, "Co1–C14": 2.08, "C12–C14": 1.44, "Co1–C16": 2.14, "C9–C16": 1.45, "C14–C16": 1.42}, "bader_charge_e": -0.61, "bader_charges_e": {"Co1": 0.27, "C2": 0.03, "C6": -0.11, "C9": -0.05, "C10": -0.12, "C12": -0.1, "C14": -0.1, "C16": -0.12, "O18": -1.07}, "work_function_eV": {"clean": 5.21, "with_it": 4.23}, "d_band_centre_of_the_bonded_atoms_when_clean_eV": -1.39, "moment_of_the_cell_μB": {"clean": 106.89, "with_it": 107.44}, "largest_move_of_a_slab_atom_Å": 0.1, "wavenumbers_cm-1": "701i 47 60 68 98 111 132 155 163 214 279 290 316 333 348 423 448 552 559 620 672 773 787 807 839 864 873 891 983 1012 1022 1035 1044 1062 1085 1180 1231 1275 1308 1335 1363 1370 1401 1434 1436 1532 2906 2951 3002 3015 3128 3133 3145 3150", "structure_Å": "Co1 0.00 0.00 1.77; C2 -0.36 3.73 4.00; H3 0.07 4.74 3.91; H4 -1.19 3.67 3.27; H5 -0.80 3.64 5.00; C6 0.68 2.67 3.73; H7 1.10 3.10 2.35; H8 1.69 2.85 4.12; C9 0.31 1.31 3.61; C10 -1.02 0.76 3.49; H11 -1.95 1.33 3.47; C12 -0.93 -0.66 3.50; H13 -1.77 -1.35 3.47; C14 0.46 -1.02 3.52; H15 0.85 -2.04 3.51; C16 1.22 0.18 3.52; H17 2.30 0.25 3.52; O18 1.30 3.46 1.31; Co(s) -1.25 0.66 0.00; Co(s) 0.05 -1.55 0.04; Co(s) 1.34 0.60 0.00; Co(s) -0.01 2.74 0.06; Co(s) 2.58 2.74 0.05; Co(s) 1.29 4.98 0.08"}}, "notes": ["In RPBE the top lies below the reactants or the products, so the barrier is only the rise to the higher of those."], "doubts": ["Some of these results are doubtful; see the notes after them."], "notes_on_the_results": {"doubts": ["Co(cyclo[C(CHCH3)CHCHCHCH])* has a ring that lies on the slab, and holds its Co by only one carbon, so it's well on the way to splitting."]}, "run_times": ["a search for a fragment's poses with the learned potential PET-MAD (81 atoms): 795 s on 16 vCPUs (AMD EPYC).", "a search for a step's saddles with the learned potential PET-MAD (82 atoms): 1,676 s on 16 vCPUs (Intel Xeon).", "rev-vdW-DF2 search for a saddle and its ends in our DFT code, with the learned potential PET-MAD choosing the steps, 2 runs (82 atoms): 1,339 to 2,290 s each on 16 vCPUs (Intel Xeon).", "rev-vdW-DF2 relaxation of a slab in our DFT code (64 atoms): 82 s on 16 vCPUs (Intel Xeon).", "rev-vdW-DF2 single point on a slab in our DFT code, with a search for lower electronic states, 3 runs (64 to 82 atoms): 125 to 431 s each on 16 vCPUs (AMD EPYC, Intel Xeon).", "r²SCAN+rVV10 single point on a slab in our DFT code, with a search for lower electronic states, 2 runs (64 to 82 atoms): 301 to 351 s each on 16 vCPUs (AMD EPYC).", "optB88-vdW single point on a slab in our DFT code, with a search for lower electronic states, 2 runs (64 to 82 atoms): 136 to 666 s each on 16 vCPUs (AMD EPYC, Intel Xeon).", "RPBE single point on a slab in our DFT code, with a search for lower electronic states, 2 runs (64 to 82 atoms): 103 to 153 s each on 16 vCPUs (AMD EPYC).", "searches for saddles and their ends with a learned potential, and not DFT (82 atoms): 20 s on one shared H100.", "rev-vdW-DF2 force constants of an adsorbate by finite differences in our DFT code, 3 runs (82 atoms): 726 to 1,734 s each on 16 vCPUs (AMD EPYC, Intel Xeon)."]}